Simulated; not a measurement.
{"formula": "NiSbAs", "space_group": "Pmn2_1", "property": "orbital make-up of the electronic states", "method": {"name": "r²SCAN, with Löwdin's projections of the states", "program": "our DFT code", "known_error": "In our tests on 61 crystals, our DFT code and VASP agreed within 0.05 eV on a centre and 1 point on a share nine times in ten, but another choice of orbitals often changes a share by 10 to 60% of itself, and typically moves a centre by 0.1 eV, or by 0.3 for an early metal's d and 0.7 for a metal's p."}, "notes": ["Our DFT code projects the states on free atoms' orbitals, made orthogonal by Löwdin's method, and our own script averages over energy, so counts and shares are approximate.", "A shell's centre is the mean energy of the middle 80% of its filled states, over all its element's atoms, and its marks are the means around their 10% and 90% points. Its count includes its share of the bonds, so a formally empty shell has one too.", "Energies are from the Fermi level, and states are counted down to −12 eV, or −17 for Sb 5s, Sb 5p, As 4s and As 4p. A shell may have gaps between its marks, so its centre is a mean and needn't be a level. Weight in a distant band can pull a mark far out, and the centre too.", "Densities of states are of both spins, and are converged to about 5%, except beside narrow peaks and in dips. Those at the Fermi level are averaged over about 0.1 eV, so beside a steep edge they take in its tail.", "The rest of the states lies in shells that aren't named, such as most elements' outer s, or in no orbital, as between the atoms. Most metals' empty p shells aren't projected on, so their neighbours' counts and shares take in part of that weight.", "These states are calculated without spin–orbit coupling, which would split Sb 5p."], "values": {"filled_shells": {"Ni 3d": {"electrons_per_atom": 8.8, "centre_eV": -2.66, "lower_mark_eV": -4.0, "upper_mark_eV": -1.6}, "Sb 5s": {"electrons_per_atom": 1.7, "centre_eV": -9.54, "lower_mark_eV": -12.3, "upper_mark_eV": -4.4}, "Sb 5p": {"electrons_per_atom": 3.2, "centre_eV": -3.62, "lower_mark_eV": -8.1, "upper_mark_eV": -1.0}, "As 4s": {"electrons_per_atom": 1.8, "centre_eV": -11.14, "lower_mark_eV": -13.0, "upper_mark_eV": -6.0}, "As 4p": {"electrons_per_atom": 3.5, "centre_eV": -3.53, "lower_mark_eV": -7.0, "upper_mark_eV": -1.0}}, "states_at_the_fermi_level_per_eV_per_atom": 0.42, "mean_states_per_eV_per_atom_in_ranges_from_the_fermi_level": {"−1.5 to 0 eV": 0.43, "−0.3 to 0 eV": 0.36, "0 to 0.3 eV": 0.39, "0 to 1.5 eV": 0.42}, "shares_at_the_fermi_level_percent": {"Ni 3d": 37, "As 4p": 26, "Sb 5p": 23, "Sb 5s": 5, "As 4s": 5, "the rest": 4}, "states_at_the_fermi_level_per_eV_per_atom_of_its_element": {"Ni 3d": 0.47, "Sb 5s": 0.066, "Sb 5p": 0.28, "As 4s": 0.061, "As 4p": 0.32}}, "structure": {"cell": {"a": 3.714, "b": 6.039, "c": 4.986}, "sites": [["Ni", "2a", 0, 0.2324, 0], ["Sb", "2a", 0, 0.6218, 0.1961], ["As", "2a", 0, 0.8906, 0.7718]], "relaxed_in": "r²SCAN", "starting_structure": "a calculated one from the Open Quantum Materials Database"}, "ground_state": {"method": "r²SCAN", "program": "our DFT code", "energy_above_hull_meV_per_atom": 16, "magnetic_order": "none"}, "notes_on_the_results": {"notes": ["Within 1.5 eV of the Fermi level the density of states, per eV and atom and averaged over about 0.1 eV, is highest (0.83) at the lower end of that range. Within 1.5 eV of the Fermi level it is lowest (0.24) at −0.50 eV.", "The remaining notes are on the crystal's structure and ground state.", "Another structure of this formula, one from Alexandria in space group Pmn2_1 too but with its atoms arranged differently, lies 5 meV per atom below the crystal."]}, "run_times": {"this_property": ["Our DFT code, r²SCAN single point with density of states (6 atoms, 420 k-points, 2,574-point k-mesh for the density of states): 42 s on 16 vCPUs (Intel Xeon)."]}}